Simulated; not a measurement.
{"material": "amorphous Ba₀.₆Zr₀.₄O₁.₄ on GaN", "family": "amorphous insulators on GaN and silicon carbide", "design": {"channel": "GaN", "host": "Ba", "guest": "Zr", "share": 0.4, "nitrogen": 0}, "what": "one periodic stack of amorphous Ba₀.₆Zr₀.₄O₁.₄ and GaN(0001), with two interfaces", "formula": "Ba24Ga120Zr16H18N120O65", "method": "Quenched from the melt with the learned potential PET-MAD, and partly relaxed in r²SCAN with the channel's inner planes held. The barriers use this stack's line-up, HSE06 edges for the channel, and dielectric-dependent PBE0 edges for the vibrating glass. The channel is two mirrored halves, whose backs are capped with hydrogen and face each other across a gap.", "check_against_measurements": {"summary": "Barriers for holes were compared with 18 photoemission values from three groups, mostly of simple oxides on GaN. A change of insulator within one group's values was 0.63 eV off, against 1.03 eV for predicting no change, but among the metal oxides alone it was hardly better than predicting no change. Barriers for electrons failed the same check (1.6 eV off, no better than no change), and oxynitrides, the interface's own dipole and the other properties are unchecked.", "properties": {"barrier for holes": {"bar": "missed, with an error in a change of 0.63 eV, where 0.5 was allowed and predicting no change gives 1.03", "least_change_taken_as_resolved": "0.65 eV"}}, "failed": {"barrier for electrons": "an error in a change of 1.63 eV, against a bar of 0.50 and 1.60 for predicting no change"}}, "known_limit": "Against 12 measured cases on GaN and SiC, ten of this method's conduction edges were within about 0.8 eV, as often high as low. MgO's was about 3 eV too low, and that of an oxide of Al and Ti 1.5 eV too high. So a change in the barrier for electrons between insulators was no better than predicting none.", "caveats": ["By our own rule, a cell is partly crystallised if its cations' strongest Bragg peak is over half a perfect crystal's. Glassy ones have 0.15 to 0.4 of it, and some lie between.", "The hybrid's gaps of these glasses can miss those of real films by about 2 eV either way. Silica's is 9.9 eV against a measured 8.9 (Afanas'ev and Stesmans, 2000), and MgO's barriers on GaN are 2.3 eV for holes and 0.1 for electrons, against a measured 1.2 and 2.8 (Supardan and colleagues, 2019)."], "quench_ps": 13.8, "partly_crystallised": false, "strongest_bragg_peak_of_the_cations": 0.279, "barriers_ev": {"electrons": 1.444, "holes": 0.571}, "r2scan_gap_at_one_k_point_ev": 1.619, "largest_force_left_ev_angstrom": 0.237, "structure_from_learned_potential": {"lattice_angstrom": [[9.567, 5.524, 0.0], [-9.567, 5.524, 0.0], [0.0, 0.0, 49.983]], "sites_fractional": [["Ga", 0.0037, 0.503, 0.5617], ["Ga", 0.167, 0.8342, 0.5615], ["Ga", 0.0041, 0.0025, 0.5624], ["Ga", 0.1722, 0.3415, 0.5614], ["Ga", 0.3332, 0.6657, 0.5642], ["Ga", 0.3351, 0.1645, 0.5532], ["Ga", 0.4988, 0.495, 0.5636], ["Ga", 0.6727, 0.8458, 0.5642], ["Ga", 0.5047, 0.0102, 0.5646], ["Ga", 0.6683, 0.3336, 0.5519], ["Ga", 0.8313, 0.6684, 0.5637], ["Ga", 0.8428, 0.1721, 0.5611], ["N", 0.1686, 0.6693, 0.5487], ["N", 0.3353, 0.9985, 0.5477], ["N", 0.1697, 0.17, 0.5488], ["N", 0.3402, 0.5042, 0.5486], ["N", 0.5014, 0.8396, 0.5511], ["N", 0.501, 0.3329, 0.5464], ["N", 0.6651, 0.6695, 0.551], ["N", 0.84, 0.0043, 0.5485], ["N", 0.6729, 0.1683, 0.5478], ["N", 0.8345, 0.5043, 0.5489], ["N", 0.9982, 0.8334, 0.549], ["N", 0.005, 0.3381, 0.5477], ["Ga", 0.1679, 0.667, 0.5099], ["Ga", 0.3337, 0.997, 0.5086], ["Ga", 0.1641, 0.1669, 0.5088], ["Ga", 0.3345, 0.5015, 0.51], ["Ga", 0.5, 0.8333, 0.5112], ["Ga", 0.4996, 0.3354, 0.5071], ["Ga", 0.6665, 0.6678, 0.511], ["Ga", 0.8336, 0.9995, 0.5097], ["Ga", 0.6671, 0.1633, 0.5085], ["Ga", 0.8371, 0.5042, 0.5087], ["Ga", 0.9997, 0.8334, 0.51], ["Ga", 0.0005, 0.334, 0.5093], ["N", 0.0, 0.5, 0.4966], ["N", 0.1667, 0.8333, 0.4966], ["N", 0.0, 0.0, 0.4966], ["N", 0.1667, 0.3333, 0.4966], ["N", 0.3333, 0.6667, 0.4966], ["N", 0.3333, 0.1667, 0.4966], ["N", 0.5, 0.5, 0.4966], ["N", 0.6667, 0.8333, 0.4966], ["N", 0.5, 0.0, 0.4966], ["N", 0.6667, 0.3333, 0.4966], ["N", 0.8333, 0.6667, 0.4966], ["N", 0.8333, 0.1667, 0.4966], ["Ga", 0.0, 0.5, 0.4574], ["Ga", 0.1667, 0.8333, 0.4574], ["Ga", 0.0, 0.0, 0.4574], ["Ga", 0.1667, 0.3333, 0.4574], ["Ga", 0.3333, 0.6667, 0.4574], ["Ga", 0.3333, 0.1667, 0.4574], ["Ga", 0.5, 0.5, 0.4574], ["Ga", 0.6667, 0.8333, 0.4574], ["Ga", 0.5, 0.0, 0.4574], ["Ga", 0.6667, 0.3333, 0.4574], ["Ga", 0.8333, 0.6667, 0.4574], ["Ga", 0.8333, 0.1667, 0.4574], ["N", 0.1667, 0.6667, 0.4446], ["N", 0.3333, 1.0, 0.4446], ["N", 0.1667, 0.1667, 0.4446], ["N", 0.3333, 0.5, 0.4446], ["N", 0.5, 0.8333, 0.4446], ["N", 0.5, 0.3333, 0.4446], ["N", 0.6667, 0.6667, 0.4446], ["N", 0.8333, 1.0, 0.4446], ["N", 0.6667, 0.1667, 0.4446], ["N", 0.8333, 0.5, 0.4446], ["N", 0.0, 0.8333, 0.4446], ["N", 1.0, 0.3333, 0.4446], ["Ga", 0.1667, 0.6667, 0.4055], ["Ga", 0.3333, 1.0, 0.4055], ["Ga", 0.1667, 0.1667, 0.4055], ["Ga", 0.3333, 0.5, 0.4055], ["Ga", 0.5, 0.8333, 0.4055], ["Ga", 0.5, 0.3333, 0.4055], ["Ga", 0.6667, 0.6667, 0.4055], ["Ga", 0.8333, 1.0, 0.4055], ["Ga", 0.6667, 0.1667, 0.4055], ["Ga", 0.8333, 0.5, 0.4055], ["Ga", 0.0, 0.8333, 0.4055], ["Ga", 1.0, 0.3333, 0.4055], ["N", 0.0, 0.5, 0.3927], ["N", 0.1667, 0.8333, 0.3927], ["N", 0.0, 0.0, 0.3927], ["N", 0.1667, 0.3333, 0.3927], ["N", 0.3333, 0.6667, 0.3927], ["N", 0.3333, 0.1667, 0.3927], ["N", 0.5, 0.5, 0.3927], ["N", 0.6667, 0.8333, 0.3927], ["N", 0.5, 0.0, 0.3927], ["N", 0.6667, 0.3333, 0.3927], ["N", 0.8333, 0.6667, 0.3927], ["N", 0.8333, 0.1667, 0.3927], ["Ga", 0.0, 0.5, 0.3535], ["Ga", 0.1667, 0.8333, 0.3535], ["Ga", 0.0, 0.0, 0.3535], ["Ga", 0.1667, 0.3333, 0.3535], ["Ga", 0.3333, 0.6667, 0.3535], ["Ga", 0.3333, 0.1667, 0.3535], ["Ga", 0.5, 0.5, 0.3535], ["Ga", 0.6667, 0.8333, 0.3535], ["Ga", 0.5, 0.0, 0.3535], ["Ga", 0.6667, 0.3333, 0.3535], ["Ga", 0.8333, 0.6667, 0.3535], ["Ga", 0.8333, 0.1667, 0.3535], ["N", 0.1667, 0.6667, 0.3407], ["N", 0.3333, 1.0, 0.3407], ["N", 0.1667, 0.1667, 0.3407], ["N", 0.3333, 0.5, 0.3407], ["N", 0.5, 0.8333, 0.3407], ["N", 0.5, 0.3333, 0.3407], ["N", 0.6667, 0.6667, 0.3407], ["N", 0.8333, 1.0, 0.3407], ["N", 0.6667, 0.1667, 0.3407], ["N", 0.8333, 0.5, 0.3407], ["N", 0.0, 0.8333, 0.3407], ["N", 1.0, 0.3333, 0.3407], ["H", 0.3333, 1.0, 0.3203], ["H", 0.1667, 0.1667, 0.3203], ["H", 0.3333, 0.5, 0.3203], ["H", 0.5, 0.8333, 0.3203], ["H", 0.6667, 0.6667, 0.3203], ["H", 0.6667, 0.1667, 0.3203], ["H", 0.8333, 0.5, 0.3203], ["H", 0.0, 0.8333, 0.3203], ["H", 1.0, 0.3333, 0.3203], ["Ga", 0.0077, 0.4972, 0.0004], ["Ga", 0.1652, 0.8269, 0.9967], ["Ga", 0.9916, 0.9905, 0.0004], ["Ga", 0.1723, 0.3298, 0.9994], ["Ga", 0.3462, 0.6667, 0.0018], ["Ga", 0.3325, 0.1708, 0.0094], ["Ga", 0.495, 0.5173, 0.0018], ["Ga", 0.6487, 0.8168, 0.0008], ["Ga", 0.5045, 0.0108, 0.9989], ["Ga", 0.6622, 0.3391, 0.9996], ["Ga", 0.84, 0.6667, 0.9973], ["Ga", 0.8309, 0.1667, 0.9995], ["N", 0.1759, 0.6694, 0.0124], ["N", 0.3314, 0.0004, 0.0116], ["N", 0.1589, 0.1588, 0.0141], ["N", 0.3252, 0.4955, 0.0155], ["N", 0.4994, 0.8443, 0.0136], ["N", 0.4973, 0.3442, 0.0131], ["N", 0.6754, 0.6659, 0.0133], ["N", 0.8218, 0.9922, 0.0112], ["N", 0.6676, 0.1746, 0.0131], ["N", 0.8369, 0.4995, 0.0116], ["N", 0.003, 0.8292, 0.0125], ["N", 0.0027, 0.3269, 0.0126], ["Ga", 0.168, 0.6674, 0.0515], ["Ga", 0.3326, 0.9962, 0.0521], ["Ga", 0.1629, 0.1659, 0.0531], ["Ga", 0.3317, 0.499, 0.0534], ["Ga", 0.5002, 0.8351, 0.0524], ["Ga", 0.5028, 0.3373, 0.053], ["Ga", 0.6695, 0.6672, 0.0522], ["Ga", 0.8314, 0.9993, 0.0513], ["Ga", 0.6671, 0.1677, 0.0517], ["Ga", 0.8344, 0.5008, 0.0511], ["Ga", 0.0005, 0.832, 0.0513], ["Ga", 0.0004, 0.3326, 0.0515], ["N", 0.0, 0.5, 0.0648], ["N", 0.1667, 0.8333, 0.0648], ["N", 0.0, 0.0, 0.0648], ["N", 0.1667, 0.3333, 0.0648], ["N", 0.3333, 0.6667, 0.0648], ["N", 0.3333, 0.1667, 0.0648], ["N", 0.5, 0.5, 0.0648], ["N", 0.6667, 0.8333, 0.0648], ["N", 0.5, 0.0, 0.0648], ["N", 0.6667, 0.3333, 0.0648], ["N", 0.8333, 0.6667, 0.0648], ["N", 0.8333, 0.1667, 0.0648], ["Ga", 0.0, 0.5, 0.1039], ["Ga", 0.1667, 0.8333, 0.1039], ["Ga", 0.0, 0.0, 0.1039], ["Ga", 0.1667, 0.3333, 0.1039], ["Ga", 0.3333, 0.6667, 0.1039], ["Ga", 0.3333, 0.1667, 0.1039], ["Ga", 0.5, 0.5, 0.1039], ["Ga", 0.6667, 0.8333, 0.1039], ["Ga", 0.5, 0.0, 0.1039], ["Ga", 0.6667, 0.3333, 0.1039], ["Ga", 0.8333, 0.6667, 0.1039], ["Ga", 0.8333, 0.1667, 0.1039], ["N", 0.1667, 0.6667, 0.1167], ["N", 0.3333, 1.0, 0.1167], ["N", 0.1667, 0.1667, 0.1167], ["N", 0.3333, 0.5, 0.1167], ["N", 0.5, 0.8333, 0.1167], ["N", 0.5, 0.3333, 0.1167], ["N", 0.6667, 0.6667, 0.1167], ["N", 0.8333, 1.0, 0.1167], ["N", 0.6667, 0.1667, 0.1167], ["N", 0.8333, 0.5, 0.1167], ["N", 0.0, 0.8333, 0.1167], ["N", 1.0, 0.3333, 0.1167], ["Ga", 0.1667, 0.6667, 0.1559], ["Ga", 0.3333, 1.0, 0.1559], ["Ga", 0.1667, 0.1667, 0.1559], ["Ga", 0.3333, 0.5, 0.1559], ["Ga", 0.5, 0.8333, 0.1559], ["Ga", 0.5, 0.3333, 0.1559], ["Ga", 0.6667, 0.6667, 0.1559], ["Ga", 0.8333, 1.0, 0.1559], ["Ga", 0.6667, 0.1667, 0.1559], ["Ga", 0.8333, 0.5, 0.1559], ["Ga", 0.0, 0.8333, 0.1559], ["Ga", 1.0, 0.3333, 0.1559], ["N", 0.0, 0.5, 0.1687], ["N", 0.1667, 0.8333, 0.1687], ["N", 0.0, 0.0, 0.1687], ["N", 0.1667, 0.3333, 0.1687], ["N", 0.3333, 0.6667, 0.1687], ["N", 0.3333, 0.1667, 0.1687], ["N", 0.5, 0.5, 0.1687], ["N", 0.6667, 0.8333, 0.1687], ["N", 0.5, 0.0, 0.1687], ["N", 0.6667, 0.3333, 0.1687], ["N", 0.8333, 0.6667, 0.1687], ["N", 0.8333, 0.1667, 0.1687], ["Ga", 0.0, 0.5, 0.2078], ["Ga", 0.1667, 0.8333, 0.2078], ["Ga", 0.0, 0.0, 0.2078], ["Ga", 0.1667, 0.3333, 0.2078], ["Ga", 0.3333, 0.6667, 0.2078], ["Ga", 0.3333, 0.1667, 0.2078], ["Ga", 0.5, 0.5, 0.2078], ["Ga", 0.6667, 0.8333, 0.2078], ["Ga", 0.5, 0.0, 0.2078], ["Ga", 0.6667, 0.3333, 0.2078], ["Ga", 0.8333, 0.6667, 0.2078], ["Ga", 0.8333, 0.1667, 0.2078], ["N", 0.1667, 0.6667, 0.2207], ["N", 0.3333, 1.0, 0.2207], ["N", 0.1667, 0.1667, 0.2207], ["N", 0.3333, 0.5, 0.2207], ["N", 0.5, 0.8333, 0.2207], ["N", 0.5, 0.3333, 0.2207], ["N", 0.6667, 0.6667, 0.2207], ["N", 0.8333, 1.0, 0.2207], ["N", 0.6667, 0.1667, 0.2207], ["N", 0.8333, 0.5, 0.2207], ["N", 0.0, 0.8333, 0.2207], ["N", 1.0, 0.3333, 0.2207], ["H", 0.3333, 1.0, 0.2411], ["H", 0.1667, 0.1667, 0.2411], ["H", 0.3333, 0.5, 0.2411], ["H", 0.5, 0.8333, 0.2411], ["H", 0.6667, 0.6667, 0.2411], ["H", 0.6667, 0.1667, 0.2411], ["H", 0.8333, 0.5, 0.2411], ["H", 0.0, 0.8333, 0.2411], ["H", 1.0, 0.3333, 0.2411], ["O", 0.6142, 0.3291, 0.9638], ["Zr", 0.3474, 0.5523, 0.6804], ["Zr", 0.6885, 0.2203, 0.943], ["O", 0.0502, 0.5117, 0.9653], ["Ba", 0.0203, 0.6004, 0.6821], ["Ba", 0.2467, 0.1066, 0.9456], ["O", 0.3907, 0.4931, 0.7802], ["Ba", 0.5632, 0.0121, 0.6908], ["O", 0.2332, 0.3278, 0.9655], ["O", 0.0586, 0.7106, 0.8223], ["O", 0.8034, 0.2777, 0.6984], ["Ba", 0.7857, 0.8606, 0.6917], ["O", 0.0837, 0.5132, 0.7696], ["O", 0.8765, 0.0961, 0.7865], ["O", 0.9001, 0.0123, 0.8467], ["O", 0.5102, 0.071, 0.5983], ["O", 0.2629, 0.6235, 0.8206], ["O", 0.4201, 0.4646, 0.8909], ["O", 0.4325, 0.1257, 0.6683], ["O", 0.3079, 0.6429, 0.6001], ["Ba", 0.6018, 0.5623, 0.7438], ["O", 0.991, 0.9841, 0.9645], ["O", 0.5203, 0.037, 0.9627], ["Zr", 0.4814, 0.3813, 0.8625], ["O", 0.4985, 0.4408, 0.5979], ["O", 0.7769, 0.0776, 0.6559], ["O", 0.1664, 0.8584, 0.5975], ["Zr", 0.9689, 0.167, 0.8214], ["O", 0.4766, 0.2491, 0.8037], ["Ba", 0.3071, 0.5904, 0.8699], ["O", 0.3027, 0.8974, 0.7188], ["O", 0.0298, 0.0348, 0.9117], ["Ba", 0.1535, 0.315, 0.7385], ["O", 0.9873, 0.357, 0.8319], ["O", 0.1635, 0.8121, 0.9596], ["O", 0.6335, 0.9526, 0.7402], ["O", 0.6007, 0.3302, 0.7367], ["O", 0.7823, 0.6343, 0.7025], ["Ba", 0.6162, 0.3778, 0.6872], ["Zr", 0.9534, 0.2534, 0.6779], ["Zr", 0.9974, 0.829, 0.6197], ["O", 0.6724, 0.4606, 0.8435], ["O", 0.5069, 0.75, 0.6756], ["Zr", 0.8993, 0.8554, 0.932], ["O", 0.1777, 0.3476, 0.5974], ["O", 0.7111, 0.7978, 0.9203], ["O", 0.955, 0.7337, 0.9098], ["O", 0.3305, 0.027, 0.9082], ["O", 0.4958, 0.6651, 0.9772], ["O", 0.4172, 0.4422, 0.662], ["Ba", 0.2028, 0.0091, 0.6889], ["O", 0.6432, 0.1308, 0.7894], ["O", 0.0523, 0.2328, 0.6425], ["Ba", 0.5921, 0.5207, 0.9312], ["O", 0.0997, 0.8184, 0.6519], ["Zr", 0.668, 0.954, 0.7775], ["Ba", 0.1124, 0.9835, 0.8713], ["O", 0.9917, 0.1285, 0.7023], ["Ba", 0.8195, 0.323, 0.7488], ["Ba", 0.3379, 0.8964, 0.8246], ["O", 0.1563, 0.1956, 0.819], ["Ba", 0.8375, 0.4267, 0.8764], ["Zr", 0.8715, 0.0493, 0.6238], ["Ba", 0.8109, 0.6941, 0.8194], ["Ba", 0.4269, 0.1038, 0.7552], ["O", 0.7035, 0.8853, 0.6003], ["O", 0.6552, 0.1887, 0.8502], ["Ba", 0.7295, 0.2938, 0.6189], ["O", 0.14, 0.5997, 0.9121], ["O", 0.5817, 0.3288, 0.8941], ["Ba", 0.5949, 0.6582, 0.6265], ["O", 0.4608, 0.8298, 0.7896], ["O", 0.8508, 0.1799, 0.5976], ["Zr", 0.4601, 0.6539, 0.8086], ["O", 0.8732, 0.8793, 0.6435], ["O", 0.372, 0.1696, 0.8583], ["O", 0.848, 0.6726, 0.9602], ["O", 0.9889, 0.4894, 0.5979], ["Zr", 0.0517, 0.5349, 0.8075], ["O", 0.6401, 0.1087, 0.9091], ["Zr", 0.6628, 0.2828, 0.8157], ["Ba", 0.3202, 0.7088, 0.7438], ["Zr", 0.4907, 0.1114, 0.8828], ["Ba", 0.0582, 0.3251, 0.9343], ["Zr", 0.3333, 0.3076, 0.7983], ["O", 0.6604, 0.7618, 0.7871], ["Ba", 0.6888, 0.9305, 0.8771], ["O", 0.4292, 0.9056, 0.8713], ["O", 0.8381, 0.6674, 0.601], ["O", 0.3889, 0.5396, 0.7199], ["Zr", 0.1137, 0.453, 0.6218], ["O", 0.2309, 0.5892, 0.6513], ["O", 0.5552, 0.7337, 0.8428], ["Ba", 0.3815, 0.8423, 0.9294], ["O", 0.8281, 0.1912, 0.9629], ["O", 0.4068, 0.455, 0.832], ["O", 0.945, 0.403, 0.6492], ["O", 0.8299, 0.4506, 0.7996], ["Ba", 0.299, 0.2463, 0.6254], ["O", 0.0212, 0.011, 0.5999], ["O", 0.8451, 0.4127, 0.927], ["Ba", 0.3499, 0.8535, 0.6288], ["O", 0.2705, 0.2027, 0.7642], ["O", 0.1256, 0.4337, 0.6963], ["Zr", 0.0087, 0.6197, 0.9367]]}, "structure_after_r2scan": {"lattice_angstrom": [[9.567, 5.524, 0.0], [-9.567, 5.524, 0.0], [0.0, 0.0, 49.983]], "sites_fractional": [["Ga", 0.0045, 0.503, 0.5622], ["Ga", 0.1644, 0.8326, 0.5617], ["Ga", 0.0013, 0.9995, 0.5627], ["Ga", 0.1697, 0.34, 0.5616], ["Ga", 0.3408, 0.668, 0.563], ["Ga", 0.3359, 0.1646, 0.5539], ["Ga", 0.4951, 0.4901, 0.5631], ["Ga", 0.6695, 0.8415, 0.5631], ["Ga", 0.4992, 0.0004, 0.5635], ["Ga", 0.6694, 0.3342, 0.5535], ["Ga", 0.8286, 0.6656, 0.5629], ["Ga", 0.841, 0.1713, 0.5627], ["N", 0.1711, 0.6692, 0.5491], ["N", 0.3323, 0.9968, 0.5476], ["N", 0.1685, 0.1678, 0.5492], ["N", 0.3372, 0.5001, 0.5481], ["N", 0.5043, 0.8395, 0.5488], ["N", 0.502, 0.3313, 0.5461], ["N", 0.6618, 0.6656, 0.5504], ["N", 0.8391, 0.0047, 0.5488], ["N", 0.6706, 0.1667, 0.5489], ["N", 0.8355, 0.5035, 0.5486], ["N", 0.9961, 0.8317, 0.5488], ["N", 0.0022, 0.3362, 0.5481], ["Ga", 0.1681, 0.667, 0.5103], ["Ga", 0.3332, 0.997, 0.5088], ["Ga", 0.1642, 0.1668, 0.5093], ["Ga", 0.3339, 0.5007, 0.5099], ["Ga", 0.5005, 0.8335, 0.5103], ["Ga", 0.5001, 0.3351, 0.5073], ["Ga", 0.6658, 0.6672, 0.5109], ["Ga", 0.8337, 0.0002, 0.5101], ["Ga", 0.6672, 0.1638, 0.5093], ["Ga", 0.8366, 0.5035, 0.509], ["Ga", 0.9994, 0.8333, 0.51], ["Ga", 0.0, 0.3337, 0.5097], ["N", 0.0, 0.5, 0.4966], ["N", 0.1667, 0.8333, 0.4966], ["N", 0.0, 0.0, 0.4966], ["N", 0.1667, 0.3333, 0.4966], ["N", 0.3333, 0.6667, 0.4966], ["N", 0.3333, 0.1667, 0.4966], ["N", 0.5, 0.5, 0.4966], ["N", 0.6667, 0.8333, 0.4966], ["N", 0.5, 0.0, 0.4966], ["N", 0.6667, 0.3333, 0.4966], ["N", 0.8333, 0.6667, 0.4966], ["N", 0.8333, 0.1667, 0.4966], ["Ga", 0.0, 0.5, 0.4574], ["Ga", 0.1667, 0.8333, 0.4574], ["Ga", 0.0, 0.0, 0.4574], ["Ga", 0.1667, 0.3333, 0.4574], ["Ga", 0.3333, 0.6667, 0.4574], ["Ga", 0.3333, 0.1667, 0.4574], ["Ga", 0.5, 0.5, 0.4574], ["Ga", 0.6667, 0.8333, 0.4574], ["Ga", 0.5, 0.0, 0.4574], ["Ga", 0.6667, 0.3333, 0.4574], ["Ga", 0.8333, 0.6667, 0.4574], ["Ga", 0.8333, 0.1667, 0.4574], ["N", 0.1667, 0.6667, 0.4446], ["N", 0.3333, 1.0, 0.4446], ["N", 0.1667, 0.1667, 0.4446], ["N", 0.3333, 0.5, 0.4446], ["N", 0.5, 0.8333, 0.4446], ["N", 0.5, 0.3333, 0.4446], ["N", 0.6667, 0.6667, 0.4446], ["N", 0.8333, 1.0, 0.4446], ["N", 0.6667, 0.1667, 0.4446], ["N", 0.8333, 0.5, 0.4446], ["N", 0.0, 0.8333, 0.4446], ["N", 1.0, 0.3333, 0.4446], ["Ga", 0.1667, 0.6667, 0.4055], ["Ga", 0.3333, 1.0, 0.4055], ["Ga", 0.1667, 0.1667, 0.4055], ["Ga", 0.3333, 0.5, 0.4055], ["Ga", 0.5, 0.8333, 0.4055], ["Ga", 0.5, 0.3333, 0.4055], ["Ga", 0.6667, 0.6667, 0.4055], ["Ga", 0.8333, 1.0, 0.4055], ["Ga", 0.6667, 0.1667, 0.4055], ["Ga", 0.8333, 0.5, 0.4055], ["Ga", 0.0, 0.8333, 0.4055], ["Ga", 1.0, 0.3333, 0.4055], ["N", 0.0, 0.5, 0.3927], ["N", 0.1667, 0.8333, 0.3927], ["N", 0.0, 0.0, 0.3927], ["N", 0.1667, 0.3333, 0.3927], ["N", 0.3333, 0.6667, 0.3927], ["N", 0.3333, 0.1667, 0.3927], ["N", 0.5, 0.5, 0.3927], ["N", 0.6667, 0.8333, 0.3927], ["N", 0.5, 0.0, 0.3927], ["N", 0.6667, 0.3333, 0.3927], ["N", 0.8333, 0.6667, 0.3927], ["N", 0.8333, 0.1667, 0.3927], ["Ga", 0.0, 0.5, 0.3535], ["Ga", 0.1667, 0.8333, 0.3535], ["Ga", 0.0, 0.0, 0.3535], ["Ga", 0.1667, 0.3333, 0.3535], ["Ga", 0.3333, 0.6667, 0.3535], ["Ga", 0.3333, 0.1667, 0.3535], ["Ga", 0.5, 0.5, 0.3535], ["Ga", 0.6667, 0.8333, 0.3535], ["Ga", 0.5, 0.0, 0.3535], ["Ga", 0.6667, 0.3333, 0.3535], ["Ga", 0.8333, 0.6667, 0.3535], ["Ga", 0.8333, 0.1667, 0.3535], ["N", 0.1667, 0.6667, 0.3407], ["N", 0.3333, 1.0, 0.3407], ["N", 0.1667, 0.1667, 0.3407], ["N", 0.3333, 0.5, 0.3407], ["N", 0.5, 0.8333, 0.3407], ["N", 0.5, 0.3333, 0.3407], ["N", 0.6667, 0.6667, 0.3407], ["N", 0.8333, 1.0, 0.3407], ["N", 0.6667, 0.1667, 0.3407], ["N", 0.8333, 0.5, 0.3407], ["N", 0.0, 0.8333, 0.3407], ["N", 1.0, 0.3333, 0.3407], ["H", 0.3333, 1.0, 0.3203], ["H", 0.1667, 0.1667, 0.3203], ["H", 0.3333, 0.5, 0.3203], ["H", 0.5, 0.8333, 0.3203], ["H", 0.6667, 0.6667, 0.3203], ["H", 0.6667, 0.1667, 0.3203], ["H", 0.8333, 0.5, 0.3203], ["H", 0.0, 0.8333, 0.3203], ["H", 1.0, 0.3333, 0.3203], ["Ga", 0.0055, 0.4963, 1.0], ["Ga", 0.1622, 0.8245, 0.9965], ["Ga", 0.9893, 0.9894, 0.0005], ["Ga", 0.1708, 0.3295, 0.9991], ["Ga", 0.3447, 0.6651, 0.0015], ["Ga", 0.332, 0.1702, 0.0089], ["Ga", 0.4942, 0.5168, 0.0014], ["Ga", 0.6472, 0.816, 0.0002], ["Ga", 0.502, 0.0079, 0.9987], ["Ga", 0.6596, 0.3372, 0.9993], ["Ga", 0.8374, 0.6657, 0.9972], ["Ga", 0.8288, 0.1658, 0.9993], ["N", 0.1742, 0.6677, 0.0122], ["N", 0.3298, 0.9991, 0.0116], ["N", 0.1582, 0.1583, 0.0139], ["N", 0.3248, 0.4947, 0.0154], ["N", 0.498, 0.842, 0.0136], ["N", 0.4963, 0.3439, 0.0132], ["N", 0.6737, 0.6657, 0.0133], ["N", 0.8202, 0.9919, 0.0113], ["N", 0.6652, 0.1728, 0.0129], ["N", 0.8346, 0.4982, 0.0114], ["N", 0.0009, 0.8279, 0.0125], ["N", 0.001, 0.3264, 0.0124], ["Ga", 0.1679, 0.6672, 0.0513], ["Ga", 0.3324, 0.9961, 0.0518], ["Ga", 0.1629, 0.166, 0.0529], ["Ga", 0.3317, 0.4991, 0.0532], ["Ga", 0.5, 0.8349, 0.0523], ["Ga", 0.5026, 0.3374, 0.0528], ["Ga", 0.6693, 0.6672, 0.0521], ["Ga", 0.8308, 0.999, 0.0511], ["Ga", 0.6669, 0.1675, 0.0515], ["Ga", 0.834, 0.5006, 0.0508], ["Ga", 0.0002, 0.8317, 0.0512], ["Ga", 0.0003, 0.3325, 0.0513], ["N", 0.0, 0.5, 0.0648], ["N", 0.1667, 0.8333, 0.0648], ["N", 0.0, 0.0, 0.0648], ["N", 0.1667, 0.3333, 0.0648], ["N", 0.3333, 0.6667, 0.0648], ["N", 0.3333, 0.1667, 0.0648], ["N", 0.5, 0.5, 0.0648], ["N", 0.6667, 0.8333, 0.0648], ["N", 0.5, 0.0, 0.0648], ["N", 0.6667, 0.3333, 0.0648], ["N", 0.8333, 0.6667, 0.0648], ["N", 0.8333, 0.1667, 0.0648], ["Ga", 0.0, 0.5, 0.1039], ["Ga", 0.1667, 0.8333, 0.1039], ["Ga", 0.0, 0.0, 0.1039], ["Ga", 0.1667, 0.3333, 0.1039], ["Ga", 0.3333, 0.6667, 0.1039], ["Ga", 0.3333, 0.1667, 0.1039], ["Ga", 0.5, 0.5, 0.1039], ["Ga", 0.6667, 0.8333, 0.1039], ["Ga", 0.5, 0.0, 0.1039], ["Ga", 0.6667, 0.3333, 0.1039], ["Ga", 0.8333, 0.6667, 0.1039], ["Ga", 0.8333, 0.1667, 0.1039], ["N", 0.1667, 0.6667, 0.1167], ["N", 0.3333, 1.0, 0.1167], ["N", 0.1667, 0.1667, 0.1167], ["N", 0.3333, 0.5, 0.1167], ["N", 0.5, 0.8333, 0.1167], ["N", 0.5, 0.3333, 0.1167], ["N", 0.6667, 0.6667, 0.1167], ["N", 0.8333, 1.0, 0.1167], ["N", 0.6667, 0.1667, 0.1167], ["N", 0.8333, 0.5, 0.1167], ["N", 0.0, 0.8333, 0.1167], ["N", 1.0, 0.3333, 0.1167], ["Ga", 0.1667, 0.6667, 0.1559], ["Ga", 0.3333, 1.0, 0.1559], ["Ga", 0.1667, 0.1667, 0.1559], ["Ga", 0.3333, 0.5, 0.1559], ["Ga", 0.5, 0.8333, 0.1559], ["Ga", 0.5, 0.3333, 0.1559], ["Ga", 0.6667, 0.6667, 0.1559], ["Ga", 0.8333, 1.0, 0.1559], ["Ga", 0.6667, 0.1667, 0.1559], ["Ga", 0.8333, 0.5, 0.1559], ["Ga", 0.0, 0.8333, 0.1559], ["Ga", 1.0, 0.3333, 0.1559], ["N", 0.0, 0.5, 0.1687], ["N", 0.1667, 0.8333, 0.1687], ["N", 0.0, 0.0, 0.1687], ["N", 0.1667, 0.3333, 0.1687], ["N", 0.3333, 0.6667, 0.1687], ["N", 0.3333, 0.1667, 0.1687], ["N", 0.5, 0.5, 0.1687], ["N", 0.6667, 0.8333, 0.1687], ["N", 0.5, 0.0, 0.1687], ["N", 0.6667, 0.3333, 0.1687], ["N", 0.8333, 0.6667, 0.1687], ["N", 0.8333, 0.1667, 0.1687], ["Ga", 0.0, 0.5, 0.2078], ["Ga", 0.1667, 0.8333, 0.2078], ["Ga", 0.0, 0.0, 0.2078], ["Ga", 0.1667, 0.3333, 0.2078], ["Ga", 0.3333, 0.6667, 0.2078], ["Ga", 0.3333, 0.1667, 0.2078], ["Ga", 0.5, 0.5, 0.2078], ["Ga", 0.6667, 0.8333, 0.2078], ["Ga", 0.5, 0.0, 0.2078], ["Ga", 0.6667, 0.3333, 0.2078], ["Ga", 0.8333, 0.6667, 0.2078], ["Ga", 0.8333, 0.1667, 0.2078], ["N", 0.1667, 0.6667, 0.2207], ["N", 0.3333, 1.0, 0.2207], ["N", 0.1667, 0.1667, 0.2207], ["N", 0.3333, 0.5, 0.2207], ["N", 0.5, 0.8333, 0.2207], ["N", 0.5, 0.3333, 0.2207], ["N", 0.6667, 0.6667, 0.2207], ["N", 0.8333, 1.0, 0.2207], ["N", 0.6667, 0.1667, 0.2207], ["N", 0.8333, 0.5, 0.2207], ["N", 0.0, 0.8333, 0.2207], ["N", 1.0, 0.3333, 0.2207], ["H", 0.3333, 1.0, 0.2411], ["H", 0.1667, 0.1667, 0.2411], ["H", 0.3333, 0.5, 0.2411], ["H", 0.5, 0.8333, 0.2411], ["H", 0.6667, 0.6667, 0.2411], ["H", 0.6667, 0.1667, 0.2411], ["H", 0.8333, 0.5, 0.2411], ["H", 0.0, 0.8333, 0.2411], ["H", 1.0, 0.3333, 0.2411], ["O", 0.6028, 0.319, 0.9639], ["Zr", 0.3119, 0.5155, 0.679], ["Zr", 0.6772, 0.21, 0.943], ["O", 0.0433, 0.5077, 0.9648], ["Ba", 0.9816, 0.569, 0.6814], ["Ba", 0.2388, 0.1017, 0.9463], ["O", 0.3538, 0.4565, 0.7788], ["Ba", 0.5365, 0.9807, 0.6914], ["O", 0.2278, 0.3277, 0.965], ["O", 0.0445, 0.6823, 0.8167], ["O", 0.7676, 0.2359, 0.6985], ["Ba", 0.7622, 0.8307, 0.692], ["O", 0.0582, 0.4781, 0.7663], ["O", 0.8542, 0.0501, 0.786], ["O", 0.8817, 0.9971, 0.8476], ["O", 0.4879, 0.0365, 0.598], ["O", 0.228, 0.5712, 0.819], ["O", 0.4262, 0.4638, 0.8884], ["O", 0.4219, 0.1034, 0.6638], ["O", 0.3687, 0.6706, 0.5982], ["Ba", 0.5718, 0.5297, 0.7434], ["O", 0.9827, 0.981, 0.9648], ["O", 0.5144, 0.0274, 0.9623], ["Zr", 0.4832, 0.3678, 0.8617], ["O", 0.4829, 0.421, 0.5967], ["O", 0.7465, 0.0485, 0.6551], ["O", 0.153, 0.8509, 0.5976], ["Zr", 0.9427, 0.1392, 0.8202], ["O", 0.4707, 0.2341, 0.8031], ["Ba", 0.2907, 0.5704, 0.8695], ["O", 0.2877, 0.8801, 0.7175], ["O", 0.0215, 0.0355, 0.9122], ["Ba", 0.1298, 0.2836, 0.7392], ["O", 0.9276, 0.315, 0.8277], ["O", 0.1557, 0.8081, 0.9598], ["O", 0.6171, 0.903, 0.7382], ["O", 0.5556, 0.291, 0.7349], ["O", 0.7611, 0.602, 0.703], ["Ba", 0.5769, 0.351, 0.6864], ["Zr", 0.9219, 0.2207, 0.679], ["Zr", 0.9808, 0.8134, 0.6196], ["O", 0.6746, 0.4318, 0.8436], ["O", 0.4635, 0.7157, 0.675], ["Zr", 0.8942, 0.8538, 0.9319], ["O", 0.1663, 0.3418, 0.5974], ["O", 0.7059, 0.7872, 0.9192], ["O", 0.957, 0.739, 0.9104], ["O", 0.3181, 0.0217, 0.9092], ["O", 0.4945, 0.6639, 0.9766], ["O", 0.3908, 0.4123, 0.6612], ["Ba", 0.1897, 0.9876, 0.6871], ["O", 0.6272, 0.1015, 0.7874], ["O", 0.0258, 0.2051, 0.6433], ["Ba", 0.5916, 0.5127, 0.9296], ["O", 0.0751, 0.791, 0.6522], ["Zr", 0.6446, 0.9177, 0.7758], ["Ba", 0.0983, 0.9793, 0.8712], ["O", 0.9636, 0.0958, 0.7019], ["Ba", 0.7896, 0.3036, 0.7467], ["Ba", 0.3335, 0.858, 0.8261], ["O", 0.1418, 0.1987, 0.822], ["Ba", 0.8192, 0.3771, 0.8764], ["Zr", 0.8512, 0.0261, 0.6239], ["Ba", 0.7964, 0.6468, 0.814], ["Ba", 0.3955, 0.0691, 0.757], ["O", 0.6992, 0.8796, 0.599], ["O", 0.621, 0.1457, 0.849], ["Ba", 0.6654, 0.2251, 0.6254], ["O", 0.1209, 0.583, 0.9114], ["O", 0.5708, 0.3128, 0.8937], ["Ba", 0.5557, 0.6432, 0.6245], ["O", 0.4313, 0.7951, 0.7858], ["O", 0.8514, 0.1842, 0.5995], ["Zr", 0.4351, 0.6237, 0.8068], ["O", 0.8574, 0.863, 0.6437], ["O", 0.3596, 0.1578, 0.8582], ["O", 0.84, 0.6673, 0.9602], ["O", 0.9967, 0.498, 0.5981], ["Zr", 0.0277, 0.5026, 0.8041], ["O", 0.6394, 0.1102, 0.9078], ["Zr", 0.6517, 0.2534, 0.8144], ["Ba", 0.2955, 0.6772, 0.7409], ["Zr", 0.4729, 0.0934, 0.8829], ["Ba", 0.0495, 0.3191, 0.9341], ["Zr", 0.3159, 0.2838, 0.7992], ["O", 0.6314, 0.7248, 0.7868], ["Ba", 0.6653, 0.9106, 0.8766], ["O", 0.407, 0.884, 0.8762], ["O", 0.8251, 0.6606, 0.5997], ["O", 0.3595, 0.4983, 0.7181], ["Zr", 0.057, 0.3978, 0.623], ["O", 0.197, 0.5425, 0.6479], ["O", 0.4989, 0.7376, 0.8402], ["Ba", 0.3622, 0.8274, 0.9292], ["O", 0.8219, 0.1878, 0.9628], ["O", 0.4298, 0.4548, 0.8294], ["O", 0.9003, 0.3641, 0.6501], ["O", 0.804, 0.4276, 0.7951], ["Ba", 0.2768, 0.2274, 0.6239], ["O", 0.009, 0.0007, 0.6001], ["O", 0.8294, 0.4081, 0.9274], ["Ba", 0.3201, 0.8173, 0.6289], ["O", 0.2381, 0.1647, 0.7677], ["O", 0.0922, 0.404, 0.6959], ["Zr", 0.9939, 0.61, 0.9361]]}, "definitions": "The barrier for holes is the channel's valence edge less the insulator's, and that for electrons is the insulator's conduction edge less the channel's. By our own rule, the glass's valence edge passes over one filled level for every 20 anions, which in oxides usually puts it 0.2 to 0.7 eV under the highest, and with nitrogen can put it further. Its conduction edge passes over up to as many empty levels that are spread over fewer than ten atoms.", "run_times": ["r²SCAN and HSE06 on the channel's crystal (4 atoms): 11 s on 16 vCPUs (Intel Xeon).", "melt, quench and vibrations of the glass with PET-MAD, 6 runs (96 atoms): 1,481 to 2,166 s each on 4 vCPUs (AMD EPYC).", "r²SCAN relaxation of the glass in the DFT code, 6 runs (96 atoms): 141 to 1,249 s each on 16 vCPUs (AMD EPYC, Intel Xeon).", "levels of the glass in the DFT code, once with HSE06 and twice with dielectric-dependent PBE0, 6 runs (96 atoms): 298 to 543 s each on 16 vCPUs (AMD EPYC, Intel Xeon).", "melt and quench of the insulator on the channel with PET-MAD, 10 runs (273 atoms): 632 to 1,555 s each on 16 vCPUs (AMD EPYC, Intel Xeon).", "r²SCAN relaxation of the stack in the DFT code, 10 runs (363 atoms): 518 to 1,378 s each on 16 vCPUs (AMD EPYC, Intel Xeon)."]}